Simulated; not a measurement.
{"formula": "AgPtF4", "space_group": "I4/mcm", "property": "effective masses", "method": {"name": "r²SCAN without spin–orbit coupling or phonons, as the bare bands' conductivity masses, averaged over each edge's carriers at 300 K", "program": "The DFT code and BoltzTraP2 26.3.1"}, "notes": ["A carrier's mass is the harmonic mean over directions.", "The distance to the next band is the least at one k-point, among the states within 0.1 eV of the edge.", "Spin–orbit coupling on its heavy atoms can change the masses markedly.", "Spin–orbit coupling splits a degenerate valence top, and can make the holes' density-of-states mass lighter.", "The moments are held in their order, which a real crystal may have lost at 300 K. Another order, even of nearly the same energy, can halve or double a heavy mass.", "Values are capped at 50 mₑ. A heavier mass is only rough, and the interpolation's noise can make it far too light.", "The remaining notes are on the crystal's structure and ground state.", "The ground state's two gaps alone don't show whether spin–orbit coupling has inverted the bands.", "The magnetic orders were compared without spin–orbit coupling, which is strong on Pt, and can change which is lowest.", "r²SCAN can choose the wrong magnetic order, or give one to a crystal that really has none."], "caution": "Some of these results are doubtful; see the notes after them.", "structure": {"cell": {"a": 5.513, "c": 11.116}, "sites": [["Ag", "4a", 0, 0, 0.25], ["Pt", "4d", 0, 0.5, 0], ["F", "16l", 0.1873, 0.6873, 0.1174]], "relaxed_in": "r²SCAN", "starting_structure": "a calculated one from the Open Quantum Materials Database"}, "values": {"electron_mass_mₑ": 4.9, "electron_masses_by_direction_mₑ": {"in the ab plane": 3.2, "along c": "over 50"}, "electron_density_of_states_mass_mₑ": 18, "effective_density_of_conduction_states_at_300_K_per_cm3": 1.9e+21, "distance_to_the_next_conduction_band_of_its_spin_eV": 0.0, "hole_mass_mₑ": 2.8, "hole_masses_by_direction_mₑ": {"in the ab plane": 3.1, "along c": 2.5}, "hole_density_of_states_mass_mₑ": 4.9, "effective_density_of_valence_states_at_300_K_per_cm3": 2.7e+20, "distance_to_the_next_valence_band_of_its_spin_eV": 0.0}, "ground_state": {"method": "r²SCAN", "program": "dft", "energy_above_hull_meV_per_atom": 89, "magnetic_order": "antiferromagnetic"}, "notes_on_the_results": {"notes": ["Electrons: 3.25 mₑ in the ab plane and over 1200 along c, with a harmonic mean of 4.86. Their density-of-states mass, with all bands and valleys, is 18.0 mₑ. At the edge's own wavevector, the next band of its spin lies 0.30 eV higher. Among the states within 0.1 eV of the edge, that vertical distance falls to zero.", "Two bands of one spin meet at the valence top, to within 5 meV.", "The gap of these bands, 0.14 eV, is well under HSE06's, 1.43, so their edges may be other states than the real ones, or have other shapes.", "The magnetic cell is twice as large as the crystal's primitive cell. That folds the bands, so the next band can be the same one, brought from another wavevector.", "The remaining notes are on the crystal's structure and ground state.", "Without a U, the gap in r²SCAN of a compound with moments on an open d shell can be several times too narrow."], "on_the_method": {"known_error": "We have no test on magnets or on bands as narrow as its electrons', whose masses depend strongly on the functional, and whose real carriers often hop as small polarons."}}, "run_times": {"this_property": ["r²SCAN single point with band energies, 7 runs (24 atoms, 300 k-points, spin-polarised): from 20 s (bands at 2 k-points) to 83 s (bands at 320 k-points) on 16 vCPUs (AMD EPYC), summing to 6.0 min.", "BoltzTraP2, band interpolation and Boltzmann transport (24 atoms, 20 bands, 660 irreducible k-points): 20 s on 4 vCPUs (AMD EPYC).", "Together these used 98 vCPU-minutes."]}}